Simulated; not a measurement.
{"formula": "LaMg2MnH8", "space_group": "P-3m1", "property": "refractive index and optical absorption", "method": {"name": "r²SCAN by independent particles, moved to HSE06's gap, without excitons, local fields, phonons or spin–orbit coupling", "program": "dft", "known_error": "In our tests on 54 crystals with direct gaps over 1.2 eV, it missed the refractive index measured below the gap by 3% on average, while Abbe numbers were about a quarter too high, and absorption near the edge was often only half the measured."}, "notes": ["r²SCAN misplaces the f levels of La, so the transitions from or to them are unreliable.", "The onsets share the error of HSE06's gap. In our tests on eight compounds of Cr, Fe, Co or Ni without moments, HSE06's gap was always wider than the measured one, by 0.5 to 2.3 eV, about as much as it lay above plain r²SCAN's.", "The remaining notes are on the crystal's structure and ground state.", "The gap in r²SCAN is typically 20 to 30% too narrow, by our tests."], "values": {"refractive_index_at_long_wavelengths": 2.35, "electronic_permittivity": 5.53, "refractive_index_at_589_nm": 2.53, "refractive_index_at_589_nm_by_polarisation": {"across c": 2.42, "along c": 2.74}, "birefringence_at_long_wavelengths": 0.245, "birefringence_at_589_nm": 0.323, "abbe_number": null, "onset_of_direct_absorption_at_1_per_μm_eV": 2.76, "onset_above_band_gap_eV": 0.69, "onset_of_direct_absorption_at_10_per_μm_eV": 2.97, "direct_absorption_at_589_nm_per_μm": 0, "efficiency_of_an_ideal_solar_cell_0.5_μm_thick_by_direct_absorption_percent": 6.1}, "structure": {"cell": {"a": 4.542, "c": 6.182}, "sites": [["La", "1a", 0, 0, 0], ["Mg", "2d", "1/3", "2/3", 0.3893], ["Mn", "1b", 0, 0, 0.5], ["H", "2d", "1/3", "2/3", 0.0646], ["H", "6i", 0.1642, 0.8358, 0.6572]], "relaxed_in": "r²SCAN", "starting_structure": "a calculated one from the Alexandria database"}, "ground_state": {"method": "r²SCAN", "program": "dft", "energy_above_hull_meV_per_atom": 0, "magnetic_order": "none"}, "notes_on_the_results": {"notes": ["Every transition is moved up by 0.91 eV, which makes the least direct gap 2.40 eV, as in HSE06. The band gap in HSE06 is 2.07 eV, and without phonons nothing is absorbed between the two.", "The transition across r²SCAN's least direct gap, at A, is weak: its Kane energy 2|p|²/m is 0.02 eV, as a mean over polarisations (0.03 across c and 0.00 along c). That is summed over the 2 transitions within about 0.03 eV of the lowest. The first transition at that point whose mean Kane energy is 1 eV or more lies 2.14 eV higher.", "Direct absorption that is under 1 per μm, but can still matter in a thick piece, begins at the least direct gap of 2.40 eV.", "Some polarisation reaches 1 per μm at 2.74 eV, and at 2.85 eV all of them do, a spread of 0.11 eV. By axis, it is first reached at 2.85 eV across c and 2.74 eV along c.", "Up to 9 eV, the mean ε₂, smoothed by 0.1 eV, has peaks of 4.8 at 3.7 eV, 6.9 at 7.3 eV and 8.1 at 8.4 eV.", "The mean index rises by 0.2045 from 656 to 486 nm, for an Abbe number of 7.5, which doesn't count, since the crystal absorbs at or near those wavelengths.", "Sunlight (AM1.5G) offers 13.1 mA/cm² above the band gap of 2.07 eV, of which a film 500 nm thick on a mirror, with no reflection at its front, absorbs 3.8 by direct transitions. With only the radiative loss of a perfect absorber with that gap, a film's efficiency would be 6.1%. With so indirect a gap a real film also absorbs with a phonon's help, as silicon does, and could be far more efficient."]}, "run_times": {"this_property": ["HSE06 single point with band energies (12 atoms, 144 k-points, bands at 1 k-point): 8 s on 16 vCPUs (AMD EPYC).", "r²SCAN single point with independent-particle optics (12 atoms, 144 k-points, 73 bands, k·p interpolation between the k-points): 39 s on 4 vCPUs (Intel Xeon).", "r²SCAN single point with independent-particle optics (12 atoms, 144 k-points, 1 k-point for the optics, 32 empty bands): 11 s on 4 vCPUs (Intel Xeon).", "Together these used 5.5 vCPU-minutes."]}}